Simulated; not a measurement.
{"formula": "BaLa14Y", "space_group": "Amm2", "property": "relaxed structure and formation energy", "method": {"name": "r²SCAN", "program": "dft", "known_error": "On alloys and other crystals with few anions or none in our tests, it missed measured formation enthalpies by 0.05 eV per atom and volumes by 1.5% on average. Its competing phases and elements may have used any of our builds. Put on one zero, their energies agreed within 0.13 meV per atom in nine of ten, but about one magnetic run in fifty ended in another state."}, "notes": ["A learned potential took the relaxation's first steps, and DFT finished it. No distortion of lower symmetry was looked for, except any that an order of spins or orbitals brings, so the crystal may be unstable against one.", "The hull is built from a list of measured and predicted phases of these elements, in the same method. Most of those were relaxed by a learned potential and then loosely by DFT, which in a few left the potential's cell as it was.", "In our tests the cohesive energies of 22 transition metals missed by 0.4 eV per atom on average, and a compound carries its elements' errors in proportion.", "The states at the Fermi level are averaged over about 0.1 eV.", "A label such as La1 counts that element's sites, in the structure's order.", "Our list of phases has no other structure of this formula, so none was compared.", "r²SCAN can give a metal moments that are too large, or that the real one lacks, and can choose the wrong order."], "values": {"formation_energy_eV_per_atom": 0.038, "energy_above_hull_meV_per_atom": 38, "cohesive_energy_eV_per_atom": 3.79, "band_gap_eV": 0.0, "states_at_fermi_level_per_eV_per_atom": 1.01, "unenhanced_sommerfeld_coefficient_mJ_per_K2_per_mol_of_atoms": 2.38, "density_g_per_cm3": 5.77, "volume_Å3_per_atom": 39.05, "magnetic_order": "antiferromagnetic", "kind_of_order_is_decided_in_this_method": true, "net_moment_μB_per_formula_unit": 0.0, "dimensions_of_bonding": 3, "is_polar": true, "nearest_neighbours_Å": {"La–La": 3.71, "La–Y": 3.74, "Ba–La": 3.8}, "neighbours": {"Ba": "10 La at 3.80 to 3.89 Å and 2 Y at 3.85 Å [anticuboctahedron]", "La1, La2 and La6": "12 La at 3.71 to 3.88 Å [anticuboctahedron]", "La3": "11 La at 3.74 to 3.87 Å and 1 Y at 3.74 Å [anticuboctahedron]", "La4": "11 La at 3.71 to 3.95 Å and 1 Ba at 3.85 Å [anticuboctahedron]", "La5": "8 La at 3.74 to 3.86 Å, 2 Ba at 3.80 and 3.89 Å and 2 Y at 3.82 and 3.87 Å [anticuboctahedron]", "La7": "10 La at 3.73 to 3.98 Å, 1 Y at 3.77 Å and 1 Ba at 3.83 Å [anticuboctahedron]", "Y": "10 La at 3.74 to 3.87 Å and 2 Ba at 3.85 Å [anticuboctahedron]"}, "lowest_mixture_of_other_formulas": [{"formula": "La", "share_of_atoms": 0.875}, {"formula": "Ba", "share_of_atoms": 0.062}, {"formula": "Y", "share_of_atoms": 0.062}], "energy_above_that_mixture_meV_per_atom": 38}, "structure": {"cell": {"a": 12.185, "b": 7.708, "c": 13.306}, "sites": [["Ba", "2a", 0, 0, 0], ["La", "2b", 0.5, 0, -0.0002], ["La", "2b", 0.5, 0, 0.5009], ["La", "4c", 0.2475, 0, 0.6655], ["La", "4c", 0.2549, 0, 0.1711], ["La", "4d", 0, 0.2495, 0.2466], ["La", "4e", 0.5, 0.2485, 0.7502], ["La", "8f", 0.2524, 0.2417, 0.4149], ["Y", "2a", 0, 0, 0.4989]], "relaxed_in": "r²SCAN", "before_relaxation": {"source": "a calculated one from the Alexandria database", "space_group": "Amm2", "cell": {"a": 12.168, "b": 7.567, "c": 13.116}, "sites": [["Ba", "2a", 0, 0, 0], ["La", "2b", 0.5, 0, 0.002], ["La", "2b", 0.5, 0, 0.505], ["La", "4c", 0.2436, 0, 0.6682], ["La", "4c", 0.2553, 0, 0.1721], ["La", "4d", 0, 0.249, 0.2492], ["La", "4e", 0.5, 0.2458, 0.7496], ["La", "8f", 0.2545, 0.2427, 0.4145], ["Y", "2a", 0, 0, 0.4995]]}}, "notes_on_the_results": {"notes": ["The formation energy is relative to bcc Ba, double hcp La and hcp Y (ferromagnetic in r²SCAN, unlike the real metal; the moments lower that metal by about 40 meV per Y atom)."]}, "run_times": {"relaxation_and_ground_state": ["The learned potential PET-MAD, first guess at the structure, which DFT may not use (16 atoms): 11 s on 4 vCPUs (Intel Xeon).", "r²SCAN single point, 2 runs (16 atoms): 2.3 min (75 k-points, light settings) and 6.4 min (18 k-points, spin-polarised) on 4 vCPUs (Intel Xeon).", "r²SCAN single point, 46 runs (spin-polarised, light settings): from 41 s (16 atoms, 75 k-points) to 16 min (32 atoms, 45 k-points) on 16 vCPUs, summing to 2.3 h.", "r²SCAN relaxation, 7 runs (16 atoms, spin-polarised): from 4.5 min (75 k-points, 7 steps) to 28 min (360 k-points, 4 steps) on 16 vCPUs, summing to 81 min.", "r²SCAN single point (32 atoms, 54 k-points, spin-polarised, light settings): 16 min on 16 vCPUs (Intel Xeon).", "r²SCAN single point with band energies (16 atoms, 360 k-points, bands at 128 k-points, spin-polarised): 8.3 min on 16 vCPUs (AMD EPYC).", "Together these used 65 vCPU-hours."]}}